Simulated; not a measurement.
{"formula": "Pd5AuIn2", "space_group": "Pbam", "property": "relaxed structure and formation energy", "method": {"name": "r²SCAN", "program": "dft", "known_error": "On alloys and other crystals with few anions or none in our tests, it missed measured formation enthalpies by 0.05 eV per atom and volumes by 1.5% on average. Its competing phases and elements may have used any of our builds. Put on one zero, their energies agreed within 0.13 meV per atom in nine of ten, but about one magnetic run in fifty ended in another state."}, "notes": ["A learned potential took the relaxation's first steps, and DFT finished it. No distortion of lower symmetry was looked for, except any that an order of spins or orbitals brings, so the crystal may be unstable against one.", "The values with spin–orbit coupling rest on a further run, with no atom moved. All the others leave it out.", "The hull is built from a list of measured and predicted phases of these elements, in the same method. Most of those were relaxed by a learned potential and then loosely by DFT, which in a few left the potential's cell as it was.", "In our tests the cohesive energies of 22 transition metals missed by 0.4 eV per atom on average, and a compound carries its elements' errors in proportion.", "The states at the Fermi level are averaged over about 0.1 eV.", "A label such as Pd1 counts that element's sites, in the structure's order.", "The formation energy is relative to fcc Pd (ferromagnetic in r²SCAN, unlike the real metal; the moments lower that metal by about 10 meV per Pd atom), fcc Au and tetragonal In.", "Our list of phases has no other structure of this formula, so none was compared."], "structure": {"cell": {"a": 5.651, "b": 11.284, "c": 4.098}, "sites": [["Pd", "2a", 0, 0, 0], ["Pd", "4g", 0.0286, 0.2516, 0], ["Pd", "4h", 0.2323, 0.6221, 0.5], ["Au", "2c", 0, 0.5, 0], ["In", "4h", 0.223, 0.8688, 0.5]], "relaxed_in": "r²SCAN", "before_relaxation": {"source": "a calculated one from the Alexandria database", "space_group": "Pbam", "cell": {"a": 5.693, "b": 11.371, "c": 4.154}, "sites": [["Pd", "2a", 0, 0, 0], ["Pd", "4g", 0.026, 0.2513, 0], ["Pd", "4h", 0.2333, 0.6218, 0.5], ["Au", "2c", 0, 0.5, 0], ["In", "4h", 0.2246, 0.8687, 0.5]]}}, "values": {"formation_energy_eV_per_atom": -0.484, "energy_above_hull_meV_per_atom": 6, "cohesive_energy_eV_per_atom": 4.07, "band_gap_eV": 0.0, "states_at_fermi_level_per_eV_per_atom": 0.34, "unenhanced_sommerfeld_coefficient_mJ_per_K2_per_mol_of_atoms": 0.79, "density_g_per_cm3": 12.18, "volume_Å3_per_atom": 16.33, "magnetic_order": "none", "formation_energy_with_spin_orbit_eV_per_atom": -0.484, "band_gap_with_spin_orbit_eV": 0.0, "states_at_fermi_level_with_spin_orbit_per_eV_per_atom": 0.35, "dimensions_of_bonding": 3, "is_polar": false, "nearest_neighbours_Å": {"Pd–In": 2.78, "Pd–Au": 2.8}, "neighbours": {"Pd1": "4 In at 2.82 Å, 2 Au at 2.83 Å and 6 Pd (2 at 2.84 and 4 at 2.90 Å) [cuboctahedron]", "Pd2": "1 Au at 2.81 Å, 4 In (2 at 2.81 and 2 at 2.84 Å) and 7 Pd at 2.83 to 2.90 Å [cuboctahedron]", "Pd3": "4 In (2 at 2.78, 1 at 2.87 and 1 at 2.88 Å), 2 Au at 2.80 Å and 6 Pd (2 at 2.86 and 4 at 2.90 Å) [cuboctahedron]", "Au": "8 Pd (4 at 2.80, 2 at 2.81 and 2 at 2.83 Å) and 4 In at 2.97 Å [cuboctahedron]", "In": "10 Pd at 2.78 to 2.88 Å and 2 Au at 2.97 Å [cuboctahedron]"}, "shortest_distances_of_other_pairs_Å": {"In–In": 3.89}, "lowest_mixture_of_other_formulas": [{"formula": "Pd3In", "space_group": "I4/mmm", "share_of_atoms": 0.5, "formation_energy_eV_per_atom": -0.503, "structure_is_from": "the Materials Project"}, {"formula": "Pd2AuIn", "space_group": "P4/mmm", "share_of_atoms": 0.5, "formation_energy_eV_per_atom": -0.478, "structure_is_from": "OQMD"}], "energy_above_that_mixture_meV_per_atom": 6}, "notes_on_the_results": {"notes": ["The relaxed crystal is itself among the listed phases, one from Alexandria.", "No lower state came from starting with parallel spins."]}, "run_times": {"relaxation_and_ground_state": ["The learned potential PET-MAD, first guess at the structure, which DFT may not use (16 atoms): 14 s on 4 vCPUs (AMD EPYC).", "r²SCAN single point, 5 runs (16 atoms): from 16 s (32 k-points, spin-polarised) to 1.8 min (140 k-points, spin-polarised, light settings) on 4 vCPUs, summing to 3.5 min.", "r²SCAN relaxation (16 atoms, 140 k-points, 4 steps): 58 s on 4 vCPUs (Intel Xeon Platinum 8488C).", "r²SCAN relaxation (16 atoms, 378 k-points, 4 steps): 4 s on one H100 GPU.", "r²SCAN single point with band energies (16 atoms, 180 k-points, bands at 170 k-points): 26 s on 16 vCPUs (Intel Xeon).", "r²SCAN single point with density of states (16 atoms, 72 k-points, 576-point k-mesh for the density of states): 46 s on 4 vCPUs (Intel Xeon 6975P-C).", "r²SCAN+SOC single point with density of states (16 atoms, 72 k-points, 576-point k-mesh for the density of states): 58 s on 16 vCPUs (AMD EPYC).", "Together these used 44 vCPU-minutes and 4 s of an H100."]}}